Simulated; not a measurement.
{"formula": "La4GeBi2", "space_group": "I-42d", "property": "plasma frequency and Fermi velocity", "method": {"name": "r²SCAN+rVV10", "program": "The DFT code and BoltzTraP2 26.3.1", "known_error": "In our tests on 28 metals, its plasma frequencies missed the measured ones by 13% in the median and were mostly too high, most of all in the magnets Fe and FeSn, at 1.7 and 2.6 times the measured."}, "notes": ["BoltzTraP2 interpolated the bands from 126 irreducible k-points. The sums over the Fermi surface are at 300 K, without spin–orbit coupling. The plasma frequency is Drude's, unscreened. All electrons are taken to have one mean free path λ, which isn't calculated. Correlations that make electrons heavier are left out.", "These are the figures of the magnetic order that is given, and can change much with that order."], "caution": "The crystal's structure or ground state is in some doubt; see the notes after the results.", "values": {"plasma_frequency_eV": 1.32, "rms_fermi_velocity_1e5_m_per_s": 1.83, "resistivity_times_mean_free_path_1e-16_ohm_m2": 57.9, "lowest_plasma_frequency_eV": 1.3, "highest_plasma_frequency_eV": 1.32, "resistivity_times_mean_free_path_along_best_axis_1e-16_ohm_m2": 56.1, "resistivity_times_mean_free_path_along_worst_axis_1e-16_ohm_m2": 61.9, "spin_polarisation_of_current_percent": 28}, "structure": {"cell": {"a": 9.618, "c": 9.842}, "sites": [["La", "16e", 0.0688, 0.1944, 0.2953], ["Ge", "4a", 0, 0, 0], ["Bi", "8d", 0.3871, 0.25, 0.125]], "relaxed_in": "r²SCAN+rVV10", "starting_structure": "a calculated one, made by putting other elements into a structure from the Materials Project or the Crystallography Open Database and relaxing it with the learned potential PET-OMat"}, "ground_state": {"method": "r²SCAN+rVV10", "program": "dft", "energy_above_hull_meV_per_atom": 20, "magnetic_order": "ferromagnetic"}, "notes_on_the_results": {"notes": ["The plasma frequency is 1.32 eV in the ab plane and 1.30 along c, with a root mean square of 1.32.", "The resistivity times λ is 56.1 × 10⁻¹⁶ Ω m² in the ab plane and 61.9 along c, with a harmonic mean of 57.9.", "The mean plasma frequency is 1.05 eV for the majority spin and 0.79 eV for the minority spin, which add in squares. In these sums the two spins have 0.37 and 0.27 states per eV and atom, with root-mean-square velocities of 1.93 and 1.68 × 10⁵ m/s. With one relaxation time, the current's spin polarisation is 28%, in favour of the majority spin.", "The remaining notes are on the crystal's structure and ground state.", "DFT often gives a metal weak moments that the real one lacks, so this one's may not be real."]}, "run_times": {"this_property": ["r²SCAN+rVV10 single point with band energies, 5 runs (14 atoms, 192 k-points, spin-polarised): from 52 s (bands at 27 k-points) to 3.2 min (bands at 320 k-points) on 16 vCPUs (AMD EPYC), summing to 10 min.", "BoltzTraP2, band interpolation and Boltzmann transport, 3 runs (14 atoms, 13 bands): from 3 s (27 irreducible k-points) to 4 s (126 irreducible k-points) on 4 vCPUs (AMD EPYC), summing to 11 s.", "Together these used 2.7 vCPU-hours."]}}